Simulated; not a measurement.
{"formula": "BaIrF6", "space_group": "R-3", "property": "band gap and magnetic moments under pressure", "method": {"name": "r²SCAN, from cells of slightly less and more volume with the shape and atoms relaxed, at 0 K", "program": "The DFT code (and the DFT code for the ground state's spin–orbit coupling)", "known_error": "In our tests of r²SCAN on nine mostly stiff crystals without moments, the gap's dE/d ln V was on average 1.0 eV from the measured one and its dE/dP 7 meV per GPa, though a soft crystal's error per GPa can be many times that, and those tests say nothing of a magnet's slopes."}, "notes": ["The slopes leave out spin–orbit coupling, which can change them.", "The remaining notes are on the crystal's structure and ground state.", "The magnetic orders were compared without spin–orbit coupling, which is strong on Ir, and can change which is lowest.", "r²SCAN can choose the wrong magnetic order, or give one to a crystal that really has none."], "caution": "Some of these results are doubtful; see the notes after them.", "values": {"gap_slope_with_pressure_meV_per_GPa": -21.6, "gap_slope_with_log_volume_eV": 0.92, "least_direct_gap_slope_with_log_volume_eV": null, "log_moment_slope_with_log_volume": 0.02, "hydrostatic_bulk_modulus_GPa": 42.5}, "structure": {"cell": {"a": 7.387, "c": 7.267}, "sites": [["Ba", "3a", 0, 0, 0], ["Ir", "3b", 0, 0, 0.5], ["F", "18f", 0.068, 0.2318, 0.6664]], "relaxed_in": "r²SCAN", "starting_structure": "a measured one from the Crystallography Open Database"}, "ground_state": {"method": "r²SCAN", "program": "The DFT code, and the DFT code for spin–orbit coupling, in r²SCAN's locally collinear form", "energy_above_hull_meV_per_atom": 0, "band_gap_eV": 0.58, "band_gap_with_spin_orbit_eV": 0.78, "magnetic_order": "ferromagnetic", "kind_of_order_is_decided_in_this_method": false}, "notes_on_the_results": {"notes": ["With 2% less and more volume (steps of 0.02 in ln V), and the shape and atoms relaxed, in the same magnetic order, the pressure changes by +0.91 and −0.79 GPa, which is a bulk modulus of 42.5 GPa. Each 1% of volume changes a by 0.38% and c by 0.24%.", "The r²SCAN gap changes by −21 meV when squeezed and by +16 meV when stretched, so dE/d ln V is 0.92 eV and dE/dP is −21.6 meV per GPa.", "The least direct gap changes by −4 meV when squeezed and by −5 meV when stretched. Those make no single slope. The squeezed side alone gives a dE/d ln V of 0.19 eV and the stretched side −0.25, and neither counts as a result.", "The integral of the spin density's size, which is 0.14 μB per atom, changes by −0.04% when squeezed and by +0.03% when stretched, so d ln m/d ln V is 0.02. The net moment doesn't change.", "A slope of under 1 eV in the volume is within the method's error, so even its sign is unsure.", "The remaining notes are on the crystal's structure and ground state.", "Learned potentials relaxed some other structures of this formula and put them higher, and DFT didn't calculate them, so one may still be lower.", "The magnetic order is undecided, since the lowest states are too close to rank with confidence.", "A distortion to a lower symmetry strains the crystal by up to 2.4% and shifts atoms by up to 0.02 Å, which is averaged out in the structure that is given.", "Without a U, the gap in r²SCAN of a compound with moments on an open d shell can be several times too narrow.", "Spin–orbit coupling takes the ground state's largest spin moment from 0.52 to 0.06 μB.", "The two runs' gaps are 0.80 eV with the coupling and 0.60 eV without it, and the gap that is given adds that change to the ground state's own. The spins' common axis was held where it started, and another may be lower in energy.", "With spin–orbit coupling, Ir's spin density can point many ways within each atom, and r²SCAN has no unique form for that. The run with it takes the locally collinear form, which follows the spin's direction at each point. The gap and Ir's spin can depend strongly on that choice, and on the code. The projected form, which is the DFT code's default and takes only the spin along one axis, tends to give narrower gaps, and the multicollinear form wider ones. None is known to be the most accurate."]}, "run_times": {"this_property": ["r²SCAN relaxation in a fixed cell, 11 runs (8 atoms, 360 k-points, spin-polarised): from 17 s (1 step) to 54 s (6 steps) on 16 vCPUs (AMD EPYC), summing to 6.5 min.", "r²SCAN single point with band energies, 3 runs (8 atoms, 360 k-points, bands at 119 k-points, spin-polarised): 16 to 17 s each on 16 vCPUs (AMD EPYC), summing to 49 s.", "Together these used 2.0 vCPU-hours."]}}